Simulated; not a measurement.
{"formula": "TiV", "space_group": "P4/nmm", "property": "Bader charges", "method": {"name": "r²SCAN, with Bader's analysis of the density", "program": "our DFT code", "known_error": "In our tests on over 100 crystals, our DFT code's and VASP's mean charges of an element differed by 0.01 e in the median, and by about 0.3 e at most, in perchlorates, where our DFT code's match a calculation with all the electrons."}, "notes": ["A Bader charge is not an oxidation state: in a salt it's usually smaller, and in an alloy it also counts how the atoms share the space.", "Our own script averages the atoms' charges, and gives any maximum of the density on a bond between two like atoms of a non-metal or metalloid to those atoms.", "Electrons between the atoms, as in an electride, count as an atom's unless the density has a maximum there.", "The remaining notes are on the crystal's structure and ground state.", "r²SCAN can give a metal moments that are too large, or that the real one lacks, and can choose the wrong order.", "r²SCAN's large moments on V made several metals' volumes over 5% too large in our tests."], "caution": "The crystal's structure or ground state is in some doubt; see the notes after the results.", "structure": {"origin_choice": 2, "cell": {"a": 3.121, "c": 6.507}, "sites": [["Ti", "2c", 0.25, 0.25, 0.1399], ["V", "2c", 0.25, 0.25, 0.6137]], "relaxed_in": "r²SCAN", "starting_structure": "a calculated one from the Alexandria database"}, "values": {"mean_charges_e": {"Ti": 0.46, "V": -0.46}, "mean_basin_volumes_Å3": {"Ti": 14.6, "V": 17.1}}, "ground_state": {"method": "r²SCAN", "program": "our DFT code", "energy_above_hull_meV_per_atom": 44, "magnetic_order": "antiferromagnetic"}, "notes_on_the_results": {"notes": ["The remaining notes are on the crystal's structure and ground state.", "In its magnetic order, a distortion strains the crystal by up to 1.9%, which is averaged out in the structure that is given."]}, "run_times": {"this_property": ["Our DFT code, r²SCAN single point with Bader charges (8 atoms, 2,048 k-points, spin-polarised): 90 s on 16 vCPUs (AMD EPYC)."]}}